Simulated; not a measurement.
{"formula": "LaRuAsN", "space_group": "P4/nmm", "property": "optical response and colour of a metal", "method": {"name": "r²SCAN", "program": "dft", "known_error": "In our tests on 21 metals, its reflectance near 633 nm missed the measured one by 4 percentage points in the median, but by 19 to 28 in copper, TiN and AuAl₂, and in an earlier test by 38 in VN."}, "notes": ["The spectrum is that of independent particles, without local fields or spin–orbit coupling. The free electrons' damping isn't calculated, but taken as 0.1 eV. The transitions between bands are smeared by 0.1 eV, and their lifetimes, which would smooth peaks and dips, are left out.", "A reflectance is a flat surface's at normal incidence, and the colour is that of its mirror reflection in daylight. They and ε are means over polarisations. The film is free-standing and has that mean ε, and the sunlight is AM1.5G. The sphere is far smaller than the wavelength, and a value for a range is a mean over photon energy.", "r²SCAN misplaces the f levels of La, so the transitions from or to them are unreliable.", "The lowest plasmon is taken as the first energy at which ε₁ rises through zero with an ε₂ under 2, or under 5 if that zero is sharp. The strongest peak of energy loss can lie far higher."], "structure": {"origin_choice": 2, "cell": {"a": 4.08, "c": 8.311}, "sites": [["La", "2c", 0.25, 0.25, 0.3395], ["Ru", "2a", 0.75, 0.25, 0], ["As", "2c", 0.25, 0.25, 0.8501], ["N", "2c", 0.25, 0.25, 0.624]], "relaxed_in": "r²SCAN", "starting_structure": "a guess, made by putting other elements into another crystal's structure, and relaxing or resizing it with learned potentials"}, "values": {"unscreened_plasma_energy_of_free_electrons_eV": 3.21, "least_unscreened_plasma_energy_over_polarisations_eV": 2.93, "polarisation_of_plasmon_and_onset": "across c", "lowest_plasmon_eV": 0.95, "interband_onset_eV": 1.19, "width_of_clear_window_above_plasmon_eV": 0.25, "reflectance_percent": {"450 nm": 36, "550 nm": 35, "633 nm": 34, "650 nm": 35}, "permittivity_at_633_nm": {"ε1": 12, "ε2": 7.6}, "interband_ε2": {"0.5 eV": 0.78, "0.75 eV": 0.59, "1 eV": 0.44, "1.25 eV": 1.4, "1.5 eV": 3.2, "2 eV": 7.7, "3 eV": 9.3, "5 eV": 8.5}, "colour_CIELAB": {"L*": 66, "a*": -1, "b*": -2, "C*": 2}, "sunlight_absorbed_by_an_opaque_piece_percent": 65, "daylight_through_a_10_nm_film_percent": 41, "width_of_hyperbolic_range_eV": 0.06, "absorption_of_a_small_sphere_in_water_um2_per_um3": {"400 to 700 nm": 9.1, "700 to 1350 nm": 3.1}, "mean_interband_ε2_from_800_to_2500_nm": 1.2}, "ground_state": {"method": "r²SCAN", "program": "dft", "energy_above_hull_meV_per_atom": 0, "magnetic_order": "none"}, "notes_on_the_results": {"notes": ["The free electrons' plasma energy is 3.21 eV (3.3 across c and 2.9 along c). The plasmon is given for light polarised across c, where the crystal conducts best. With the transitions between bands, the lowest plasmon lies at 0.95 eV, where that polarisation's ε₁ rises through zero and ε₂, with the free electrons' part, is 1.9. By axis, the lowest plasmons are: 0.95 eV across c and 0.75 eV along c.", "Up to 8 eV, the mean ε₂ of the transitions between bands has local peaks of 10 at 3.5 eV and 10 at 4.3 eV. For light polarised across c, the ε₂ of the transitions between bands first reaches 1 at 1.19 eV. It stays under 1 from the plasmon up to 1.19 eV, which is a clear window of 0.25 eV.", "At 633 nm, by axis, ε is 7.5 + 6.5i across c and 20 + 9.9i along c. Depending on the polarisation, it reflects 30% across c and 43% along c, a contrast of 13 points.", "Between 0.5 and 5 eV, a small sphere of it in water absorbs with its most prominent peak at 0.85 eV, where its cross-section for each volume is 26 μm² per μm³ and ε is −3.2 + 2.4i for the polarisation that absorbs most. By 5 eV that cross-section has risen further, to 37. The sphere's plasmon needs ε₁ near −3.5 and a small ε₂.", "From 0.81 eV to 0.87 eV the crystal is hyperbolic: ε₁ is negative for one polarisation and positive for another, and in both larger in size than ε₂. The loss matters least at 0.83 eV, where ε is −4.0 + 2.5i across c and 2.8 + 1.7i along c. Its lower end is set by the positive ε₁, and just beyond it ε is 1.8 + 1.9i along c. Its upper end is set by the negative ε₁, and just beyond it ε is −2.1 + 2.2i across c."]}, "run_times": {"this_property": ["r²SCAN single point with independent-particle optics (8 atoms, 432 k-points, 124 bands, k·p interpolation between the k-points): 78 s on 4 vCPUs (AMD EPYC)."]}}